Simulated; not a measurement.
{"formula": "Ti2TaIn", "space_group": "P4/mmm", "property": "plasma frequency and Fermi velocity", "method": {"name": "r²SCAN", "program": "The DFT code and BoltzTraP2 26.3.1", "known_error": "In our tests on 28 metals, its plasma frequencies missed the measured ones by 13% in the median and were mostly too high, most of all in the magnets Fe and FeSn, at 1.7 and 2.6 times the measured."}, "notes": ["BoltzTraP2 interpolated the bands from 338 irreducible k-points. The sums over the Fermi surface are at 300 K, without spin–orbit coupling. The plasma frequency is Drude's, unscreened. All electrons are taken to have one mean free path λ, which isn't calculated. Correlations that make electrons heavier are left out.", "These are the figures of the magnetic order that is given, and can change much with that order."], "caution": "The crystal's structure or ground state is in some doubt; see the notes after the results.", "values": {"plasma_frequency_eV": 3.32, "rms_fermi_velocity_1e5_m_per_s": 3.49, "resistivity_times_mean_free_path_1e-16_ohm_m2": 16.4, "lowest_plasma_frequency_eV": 1.96, "highest_plasma_frequency_eV": 3.82, "resistivity_times_mean_free_path_along_best_axis_1e-16_ohm_m2": 12.8, "resistivity_times_mean_free_path_along_worst_axis_1e-16_ohm_m2": 37.4}, "structure": {"cell": {"a": 3.346, "c": 6.571}, "sites": [["Ti", "2g", 0, 0, 0.2301], ["Ta", "1c", 0.5, 0.5, 0], ["In", "1d", 0.5, 0.5, 0.5]], "relaxed_in": "r²SCAN", "starting_structure": "a calculated one from the Open Quantum Materials Database"}, "ground_state": {"method": "r²SCAN", "program": "dft", "energy_above_hull_meV_per_atom": 0, "magnetic_order": "antiferromagnetic"}, "notes_on_the_results": {"notes": ["The plasma frequency is 3.82 eV in the ab plane and 1.96 along c, with a root mean square of 3.32. On their own k-mesh, these sums have 0.64 states per eV and atom at the Fermi level.", "The resistivity times λ is 12.8 × 10⁻¹⁶ Ω m² in the ab plane and 37.4 along c, with a harmonic mean of 16.4.", "The remaining notes are on the crystal's structure and ground state.", "Only some starts reach its moments, and DFT often gives such a metal moments that the real one lacks, so this one's may not be real."]}, "run_times": {"this_property": ["r²SCAN single point with band energies, 5 runs (8 atoms, 1,568 k-points, spin-polarised): from 27 s (bands at 60 k-points) to 40 s (bands at 320 k-points) on 16 vCPUs (AMD EPYC), summing to 2.6 min.", "BoltzTraP2, band interpolation and Boltzmann transport, 3 runs (8 atoms, 14 bands): from 5 s (60 irreducible k-points) to 6 s (338 irreducible k-points) on 4 vCPUs (Intel Xeon), summing to 16 s.", "Together these used 43 vCPU-minutes."]}}